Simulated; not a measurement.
{"formula": "Na2Pd6P", "space_group": "Fm-3m", "property": "Bader charges", "method": {"name": "r²SCAN, with Bader's analysis of the density", "program": "our DFT code", "known_error": "In our tests on over 100 crystals, our DFT code's and VASP's mean charges of an element differed by 0.01 e in the median, and by about 0.3 e at most, in perchlorates, where our DFT code's match a calculation with all the electrons."}, "notes": ["A Bader charge is not an oxidation state: in a salt it's usually smaller, and in an alloy it also counts how the atoms share the space.", "Our own script averages the atoms' charges, and gives any maximum of the density on a bond between two like atoms of a non-metal or metalloid to those atoms.", "Electrons between the atoms, as in an electride, count as an atom's unless the density has a maximum there."], "structure": {"cell": {"a": 8.387}, "sites": [["Na", "8c", 0.25, 0.25, 0.25], ["Pd", "24e", 0.2664, 0, 0], ["P", "4a", 0, 0, 0]], "relaxed_in": "r²SCAN", "starting_structure": "a calculated one from the Alexandria database"}, "values": {"mean_charges_e": {"Na": 0.8, "Pd": -0.31, "P": 0.24}, "mean_basin_volumes_Å3": {"Na": 7.9, "Pd": 20.0, "P": 11.6}}, "ground_state": {"method": "r²SCAN", "program": "our DFT code", "energy_above_hull_meV_per_atom": 0, "magnetic_order": "none"}, "run_times": {"this_property": ["Our DFT code, r²SCAN single point with Bader charges (9 atoms, 9×9×9 k-mesh): 15 s on 4 vCPUs (Intel Xeon)."]}}